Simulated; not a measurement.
{"formula": "SnSbF5", "space_group": "Cc", "property": "electric field gradients and quadrupole couplings", "method": {"name": "r²SCAN", "program": "dft", "known_error": "In our tests on 74 crystals, 83 quadrupole couplings of various elements lay typically 10% from the measured ones, and within 25% four times in five, though small ones can be far off."}, "notes": ["The gradients are for atoms at rest. Vzz is the tensor's principal value of largest size. A coupling is the size of eQVzz/h, for the isotope's tabulated quadrupole moment Q (Stone, IAEA, INDC(NDS)-0833, 2021). A site's number counts its element's sites in the structure's order.", "Spin–orbit coupling is left out, which can move the gradients at and beside Sn and Sb. In our tests it moved some heavy elements' by next to nothing, and Bi's in Bi₂Se₃ by over half.", "The remaining notes are on the crystal's structure and ground state.", "The gap of a halide in r²SCAN is typically 25 to 35% too narrow, by our tests."], "caution": "The crystal's structure or ground state is in some doubt; see the notes after the results.", "structure": {"cell": {"a": 7.699, "b": 6.917, "c": 9.104, "beta": 101.02}, "sites": [["Sn", "4a", 0, 0.0091, 0], ["Sb", "4a", -0.0103, 0.5242, 0.7882], ["F", "4a", 0.0809, 0.2272, 0.8633], ["F", "4a", -0.0393, 0.2125, 0.1642], ["F", "4a", 0.1152, 0.4486, 0.6352], ["F", "4a", 0.2395, 0.6439, 0.8765], ["F", "4a", 0.2755, 0.0657, 0.1148]], "relaxed_in": "r²SCAN", "starting_structure": "a calculated one from the Alexandria database"}, "values": {"sites": {"Sn": {"Vzz_1e21_V_per_m2": -17.8, "asymmetry": 0.27}, "Sb": {"Vzz_1e21_V_per_m2": -38.5, "asymmetry": 0.26, "Vzz_axis": "towards a neighbouring F", "isotope": "121Sb", "quadrupole_coupling_size_MHz": 506, "highest_NQR_line_MHz": 150}, "F1": {"Vzz_1e21_V_per_m2": 10.1, "asymmetry": 0.28}, "F2": {"Vzz_1e21_V_per_m2": 13.2, "asymmetry": 0.2}, "F3": {"Vzz_1e21_V_per_m2": 13.7, "asymmetry": 0.06}, "F4": {"Vzz_1e21_V_per_m2": 9.75, "asymmetry": 0.53}, "F5": {"Vzz_1e21_V_per_m2": 10.5, "asymmetry": 0.19}}}, "ground_state": {"method": "r²SCAN", "program": "dft", "energy_above_hull_meV_per_atom": 33, "magnetic_order": "none"}, "notes_on_the_results": {"notes": ["By Löwdin's projections, Sb's p orbital along the axis of Vzz holds 0.64 electrons, and the two across it 0.43 each on average. These counts move charge from anions to cations, so they compare only between sites with like neighbours, and to about 0.03 electron. In our tests such counts followed large changes of a gradient, but not always those of about 10%.", "The remaining notes are on the crystal's structure and ground state.", "The crystal's relaxation moved far from the starting structure.", "The crystal lies 33 meV per atom above another structure of this formula, one built by analogy with a form of BaSbF₅, in space group Pbcm."]}, "run_times": {"this_property": ["r²SCAN single point with electric field gradients (14 atoms, 147 k-points): 23 s on 4 vCPUs (AMD EPYC).", "r²SCAN single point (14 atoms, 147 k-points): 34 s on 4 vCPUs (AMD EPYC).", "Together these used 3.8 vCPU-minutes."]}}